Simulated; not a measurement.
{"formula": "Mn3Fe", "space_group": "P4/mmm", "property": "Bader charges", "method": {"name": "r²SCAN, with Bader's analysis of the density", "program": "our DFT code", "known_error": "In our tests on over 100 crystals, our DFT code's and VASP's mean charges of an element differed by 0.01 e in the median, and by about 0.3 e at most, in perchlorates, where our DFT code's match a calculation with all the electrons."}, "notes": ["A Bader charge is not an oxidation state: in a salt it's usually smaller, and in an alloy it also counts how the atoms share the space.", "Our own script averages the atoms' charges, and gives any maximum of the density on a bond between two like atoms of a non-metal or metalloid to those atoms.", "Electrons between the atoms, as in an electride, count as an atom's unless the density has a maximum there.", "The remaining notes are on the crystal's structure and ground state.", "r²SCAN puts the magnetic metals Cr, Fe and Co too low in energy beside many of their compounds, so one that has been made can seem unstable, most of all where that element is among its competing phases.", "r²SCAN can give a metal moments that are too large, or that the real one lacks, and can choose the wrong order.", "r²SCAN's large moments on Mn made several metals' volumes over 5% too large in our tests."], "caution": "The crystal's structure or ground state is in some doubt; see the notes after the results.", "structure": {"cell": {"a": 3.827, "c": 3.574}, "sites": [["Mn", "1a", 0, 0, 0], ["Mn", "2e", 0, 0.5, 0.5], ["Fe", "1c", 0.5, 0.5, 0]], "relaxed_in": "r²SCAN", "starting_structure": "a calculated one from the Open Quantum Materials Database"}, "values": {"mean_charges_e": {"Mn": 0.12, "Fe": -0.36}, "mean_basin_volumes_Å3": {"Mn": 12.8, "Fe": 13.8}}, "ground_state": {"method": "r²SCAN", "program": "our DFT code", "energy_above_hull_meV_per_atom": 49, "magnetic_order": "ferrimagnetic"}, "notes_on_the_results": {"notes": ["The remaining notes are on the crystal's structure and ground state.", "The crystal's relaxation began in space group Pm-3m with 4 atoms in the primitive cell, and didn't keep that symmetry.", "A non-collinear magnetic order, of which none was calculated, is likely to be lower."]}, "run_times": {"this_property": ["Our DFT code, r²SCAN single point with Bader charges (4 atoms, 3,744 k-points, spin-polarised): 2.2 min on 4 vCPUs (Intel Xeon)."]}}